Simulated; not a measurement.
{"material": "amorphous Nb₀.₉Si₀.₁O₂.₄₅ on 4H-SiC", "family": "amorphous insulators on GaN and silicon carbide", "design": {"channel": "4H-SiC", "host": "Nb", "guest": "Si", "share": 0.1, "nitrogen": 0}, "what": "one periodic stack of amorphous Nb₀.₉Si₀.₁O₂.₄₅ and 4H-SiC(0001), with two interfaces", "formula": "Nb24C120H24O78Si123", "method": "Quenched from the melt with the learned potential PET-MAD, and partly relaxed in r²SCAN with the channel's inner planes held. The barriers use this stack's line-up, HSE06 edges for the channel, and dielectric-dependent PBE0 edges for the vibrating glass. The channel is two mirrored halves, whose backs are capped with hydrogen and face each other across a gap.", "check_against_measurements": {"summary": "Barriers for holes were compared with 18 photoemission values from three groups, mostly of simple oxides on GaN. A change of insulator within one group's values was 0.63 eV off, against 1.03 eV for predicting no change, but among the metal oxides alone it was hardly better than predicting no change. Barriers for electrons failed the same check (1.6 eV off, no better than no change), and oxynitrides, the interface's own dipole and the other properties are unchecked.", "properties": {"barrier for holes": {"bar": "missed, with an error in a change of 0.63 eV, where 0.5 was allowed and predicting no change gives 1.03", "least_change_taken_as_resolved": "0.65 eV"}}, "failed": {"barrier for electrons": "an error in a change of 1.63 eV, against a bar of 0.50 and 1.60 for predicting no change"}}, "known_limit": "Against 12 measured cases on GaN and SiC, ten of this method's conduction edges were within about 0.8 eV, as often high as low. MgO's was about 3 eV too low, and that of an oxide of Al and Ti 1.5 eV too high. So a change in the barrier for electrons between insulators was no better than predicting none.", "caveats": ["By our own rule, a cell is partly crystallised if its cations' strongest Bragg peak is over half a perfect crystal's. Glassy ones have 0.15 to 0.4 of it, and some lie between.", "The hybrid's gaps of these glasses can miss those of real films by about 2 eV either way. Silica's is 9.9 eV against a measured 8.9 (Afanas'ev and Stesmans, 2000), and MgO's barriers on GaN are 2.3 eV for holes and 0.1 for electrons, against a measured 1.2 and 2.8 (Supardan and colleagues, 2019)."], "quench_ps": 13.8, "partly_crystallised": false, "strongest_bragg_peak_of_the_cations": 0.294, "barriers_ev": {"electrons": -0.492, "holes": 2.574}, "r2scan_gap_at_one_k_point_ev": 1.569, "largest_force_left_ev_angstrom": 0.144, "structure_from_learned_potential": {"lattice_angstrom": [[9.228, 5.328, 0.0], [-9.228, 5.328, 0.0], [0.0, 0.0, 47.632]], "sites_fractional": [["Si", 0.0025, 0.5058, 0.5758], ["Si", 0.1683, 0.8372, 0.574], ["Si", 0.9958, 0.0044, 0.5777], ["Si", 0.1711, 0.3383, 0.5763], ["Si", 0.3357, 0.6682, 0.5746], ["Si", 0.3361, 0.1682, 0.5769], ["Si", 0.499, 0.501, 0.5744], ["Si", 0.6687, 0.8406, 0.5761], ["Si", 0.4999, 0.0043, 0.5759], ["Si", 0.665, 0.3376, 0.5754], ["Si", 0.8379, 0.67, 0.5761], ["Si", 0.8301, 0.1683, 0.5747], ["C", 0.1687, 0.6692, 0.5617], ["C", 0.3338, 0.0023, 0.5619], ["C", 0.1665, 0.168, 0.5642], ["C", 0.3344, 0.5018, 0.5609], ["C", 0.5008, 0.8371, 0.5626], ["C", 0.4991, 0.3355, 0.5617], ["C", 0.6695, 0.67, 0.5638], ["C", 0.834, 0.0039, 0.5615], ["C", 0.6656, 0.1709, 0.562], ["C", 0.8346, 0.503, 0.5623], ["C", 0.9996, 0.8385, 0.5629], ["C", 0.0017, 0.3371, 0.5637], ["Si", 0.1671, 0.6669, 0.5223], ["Si", 0.3335, 0.0005, 0.5226], ["Si", 0.1664, 0.1666, 0.5235], ["Si", 0.3333, 0.4998, 0.522], ["Si", 0.5002, 0.8343, 0.5228], ["Si", 0.4994, 0.3333, 0.5225], ["Si", 0.6675, 0.6673, 0.523], ["Si", 0.8337, 0.0005, 0.5225], ["Si", 0.6662, 0.1672, 0.5226], ["Si", 0.8335, 0.5005, 0.5227], ["Si", 0.9994, 0.8346, 0.5229], ["Si", 0.0005, 0.3342, 0.5231], ["C", 0.1667, 0.5, 0.5094], ["C", 0.3333, 0.8333, 0.5094], ["C", 0.1667, 1.0, 0.5094], ["C", 0.3333, 0.3333, 0.5094], ["C", 0.5, 0.6667, 0.5094], ["C", 0.5, 0.1667, 0.5094], ["C", 0.6667, 0.5, 0.5094], ["C", 0.8333, 0.8333, 0.5094], ["C", 0.6667, 1.0, 0.5094], ["C", 0.8333, 0.3333, 0.5094], ["C", 0.0, 0.6667, 0.5094], ["C", 0.0, 0.1667, 0.5094], ["Si", 0.1667, 0.5, 0.4696], ["Si", 0.3333, 0.8333, 0.4696], ["Si", 0.1667, 1.0, 0.4696], ["Si", 0.3333, 0.3333, 0.4696], ["Si", 0.5, 0.6667, 0.4696], ["Si", 0.5, 0.1667, 0.4696], ["Si", 0.6667, 0.5, 0.4696], ["Si", 0.8333, 0.8333, 0.4696], ["Si", 0.6667, 1.0, 0.4696], ["Si", 0.8333, 0.3333, 0.4696], ["Si", 0.0, 0.6667, 0.4696], ["Si", 0.0, 0.1667, 0.4696], ["C", 0.1667, 0.6667, 0.4564], ["C", 0.3333, 0.0, 0.4564], ["C", 0.1667, 0.1667, 0.4564], ["C", 0.3333, 0.5, 0.4564], ["C", 0.5, 0.8333, 0.4564], ["C", 0.5, 0.3333, 0.4564], ["C", 0.6667, 0.6667, 0.4564], ["C", 0.8333, 0.0, 0.4564], ["C", 0.6667, 0.1667, 0.4564], ["C", 0.8333, 0.5, 0.4564], ["C", 0.0, 0.8333, 0.4564], ["C", 0.0, 0.3333, 0.4564], ["Si", 0.1667, 0.6667, 0.4167], ["Si", 0.3333, 0.0, 0.4167], ["Si", 0.1667, 0.1667, 0.4167], ["Si", 0.3333, 0.5, 0.4167], ["Si", 0.5, 0.8333, 0.4167], ["Si", 0.5, 0.3333, 0.4167], ["Si", 0.6667, 0.6667, 0.4167], ["Si", 0.8333, 0.0, 0.4167], ["Si", 0.6667, 0.1667, 0.4167], ["Si", 0.8333, 0.5, 0.4167], ["Si", 0.0, 0.8333, 0.4167], ["Si", 0.0, 0.3333, 0.4167], ["C", 1.0, 0.5, 0.4037], ["C", 0.1667, 0.8333, 0.4037], ["C", 0.0, 0.0, 0.4037], ["C", 0.1667, 0.3333, 0.4037], ["C", 0.3333, 0.6667, 0.4037], ["C", 0.3333, 0.1667, 0.4037], ["C", 0.5, 0.5, 0.4037], ["C", 0.6667, 0.8333, 0.4037], ["C", 0.5, 1.0, 0.4037], ["C", 0.6667, 0.3333, 0.4037], ["C", 0.8333, 0.6667, 0.4037], ["C", 0.8333, 0.1667, 0.4037], ["Si", 1.0, 0.5, 0.3639], ["Si", 0.1667, 0.8333, 0.3639], ["Si", 0.0, 0.0, 0.3639], ["Si", 0.1667, 0.3333, 0.3639], ["Si", 0.3333, 0.6667, 0.3639], ["Si", 0.3333, 0.1667, 0.3639], ["Si", 0.5, 0.5, 0.3639], ["Si", 0.6667, 0.8333, 0.3639], ["Si", 0.5, 1.0, 0.3639], ["Si", 0.6667, 0.3333, 0.3639], ["Si", 0.8333, 0.6667, 0.3639], ["Si", 0.8333, 0.1667, 0.3639], ["C", 0.1667, 0.6667, 0.3506], ["C", 0.3333, 0.0, 0.3506], ["C", 0.1667, 0.1667, 0.3506], ["C", 0.3333, 0.5, 0.3506], ["C", 0.5, 0.8333, 0.3506], ["C", 0.5, 0.3333, 0.3506], ["C", 0.6667, 0.6667, 0.3506], ["C", 0.8333, 0.0, 0.3506], ["C", 0.6667, 0.1667, 0.3506], ["C", 0.8333, 0.5, 0.3506], ["C", 0.0, 0.8333, 0.3506], ["C", 0.0, 0.3333, 0.3506], ["H", 0.1667, 0.6667, 0.3282], ["H", 0.3333, 0.0, 0.3282], ["H", 0.1667, 0.1667, 0.3282], ["H", 0.3333, 0.5, 0.3282], ["H", 0.5, 0.8333, 0.3282], ["H", 0.5, 0.3333, 0.3282], ["H", 0.6667, 0.6667, 0.3282], ["H", 0.8333, 0.0, 0.3282], ["H", 0.6667, 0.1667, 0.3282], ["H", 0.8333, 0.5, 0.3282], ["H", 0.0, 0.8333, 0.3282], ["H", 0.0, 0.3333, 0.3282], ["Si", 0.9985, 0.504, 0.9993], ["Si", 0.1697, 0.8376, 0.9991], ["Si", 0.003, 0.0063, 0.0011], ["Si", 0.17, 0.3368, 0.0011], ["Si", 0.3339, 0.6663, 1.0], ["Si", 0.3314, 0.1664, 0.0004], ["Si", 0.501, 0.5044, 0.9999], ["Si", 0.6698, 0.8347, 0.0004], ["Si", 0.4991, 0.0029, 0.9993], ["Si", 0.6675, 0.3394, 0.0008], ["Si", 0.8327, 0.6688, 0.0003], ["Si", 0.8343, 0.1681, 0.9978], ["C", 0.1672, 0.6691, 0.0123], ["C", 0.3341, 0.0018, 0.0136], ["C", 0.1688, 0.1705, 0.0145], ["C", 0.335, 0.5024, 0.014], ["C", 0.5013, 0.836, 0.0121], ["C", 0.4984, 0.3351, 0.0127], ["C", 0.6674, 0.6681, 0.0139], ["C", 0.8339, 0.0033, 0.0131], ["C", 0.6678, 0.1694, 0.0119], ["C", 0.8347, 0.5039, 0.014], ["C", 0.0013, 0.8359, 0.0124], ["C", 0.0001, 0.3361, 0.0119], ["Si", 0.1666, 0.667, 0.0524], ["Si", 0.3334, 0.0002, 0.0529], ["Si", 0.1673, 0.1675, 0.0533], ["Si", 0.3337, 0.5004, 0.0531], ["Si", 0.5001, 0.8338, 0.0524], ["Si", 0.4994, 0.3336, 0.0526], ["Si", 0.6667, 0.6667, 0.053], ["Si", 0.8333, 0.0009, 0.0527], ["Si", 0.667, 0.1669, 0.0522], ["Si", 0.8337, 0.5008, 0.0531], ["Si", 0.0003, 0.8336, 0.0525], ["Si", 0.9996, 0.3336, 0.0523], ["C", 0.1667, 0.5, 0.066], ["C", 0.3333, 0.8333, 0.066], ["C", 0.1667, 1.0, 0.066], ["C", 0.3333, 0.3333, 0.066], ["C", 0.5, 0.6667, 0.066], ["C", 0.5, 0.1667, 0.066], ["C", 0.6667, 0.5, 0.066], ["C", 0.8333, 0.8333, 0.066], ["C", 0.6667, 1.0, 0.066], ["C", 0.8333, 0.3333, 0.066], ["C", 0.0, 0.6667, 0.066], ["C", 0.0, 0.1667, 0.066], ["Si", 0.1667, 0.5, 0.1057], ["Si", 0.3333, 0.8333, 0.1057], ["Si", 0.1667, 1.0, 0.1057], ["Si", 0.3333, 0.3333, 0.1057], ["Si", 0.5, 0.6667, 0.1057], ["Si", 0.5, 0.1667, 0.1057], ["Si", 0.6667, 0.5, 0.1057], ["Si", 0.8333, 0.8333, 0.1057], ["Si", 0.6667, 1.0, 0.1057], ["Si", 0.8333, 0.3333, 0.1057], ["Si", 0.0, 0.6667, 0.1057], ["Si", 0.0, 0.1667, 0.1057], ["C", 0.1667, 0.6667, 0.119], ["C", 0.3333, 0.0, 0.119], ["C", 0.1667, 0.1667, 0.119], ["C", 0.3333, 0.5, 0.119], ["C", 0.5, 0.8333, 0.119], ["C", 0.5, 0.3333, 0.119], ["C", 0.6667, 0.6667, 0.119], ["C", 0.8333, 0.0, 0.119], ["C", 0.6667, 0.1667, 0.119], ["C", 0.8333, 0.5, 0.119], ["C", 0.0, 0.8333, 0.119], ["C", 0.0, 0.3333, 0.119], ["Si", 0.1667, 0.6667, 0.1586], ["Si", 0.3333, 0.0, 0.1586], ["Si", 0.1667, 0.1667, 0.1586], ["Si", 0.3333, 0.5, 0.1586], ["Si", 0.5, 0.8333, 0.1586], ["Si", 0.5, 0.3333, 0.1586], ["Si", 0.6667, 0.6667, 0.1586], ["Si", 0.8333, 0.0, 0.1586], ["Si", 0.6667, 0.1667, 0.1586], ["Si", 0.8333, 0.5, 0.1586], ["Si", 0.0, 0.8333, 0.1586], ["Si", 0.0, 0.3333, 0.1586], ["C", 1.0, 0.5, 0.1717], ["C", 0.1667, 0.8333, 0.1717], ["C", 0.0, 0.0, 0.1717], ["C", 0.1667, 0.3333, 0.1717], ["C", 0.3333, 0.6667, 0.1717], ["C", 0.3333, 0.1667, 0.1717], ["C", 0.5, 0.5, 0.1717], ["C", 0.6667, 0.8333, 0.1717], ["C", 0.5, 1.0, 0.1717], ["C", 0.6667, 0.3333, 0.1717], ["C", 0.8333, 0.6667, 0.1717], ["C", 0.8333, 0.1667, 0.1717], ["Si", 1.0, 0.5, 0.2114], ["Si", 0.1667, 0.8333, 0.2114], ["Si", 0.0, 0.0, 0.2114], ["Si", 0.1667, 0.3333, 0.2114], ["Si", 0.3333, 0.6667, 0.2114], ["Si", 0.3333, 0.1667, 0.2114], ["Si", 0.5, 0.5, 0.2114], ["Si", 0.6667, 0.8333, 0.2114], ["Si", 0.5, 1.0, 0.2114], ["Si", 0.6667, 0.3333, 0.2114], ["Si", 0.8333, 0.6667, 0.2114], ["Si", 0.8333, 0.1667, 0.2114], ["C", 0.1667, 0.6667, 0.2247], ["C", 0.3333, 0.0, 0.2247], ["C", 0.1667, 0.1667, 0.2247], ["C", 0.3333, 0.5, 0.2247], ["C", 0.5, 0.8333, 0.2247], ["C", 0.5, 0.3333, 0.2247], ["C", 0.6667, 0.6667, 0.2247], ["C", 0.8333, 0.0, 0.2247], ["C", 0.6667, 0.1667, 0.2247], ["C", 0.8333, 0.5, 0.2247], ["C", 0.0, 0.8333, 0.2247], ["C", 0.0, 0.3333, 0.2247], ["H", 0.1667, 0.6667, 0.2471], ["H", 0.3333, 0.0, 0.2471], ["H", 0.1667, 0.1667, 0.2471], ["H", 0.3333, 0.5, 0.2471], ["H", 0.5, 0.8333, 0.2471], ["H", 0.5, 0.3333, 0.2471], ["H", 0.6667, 0.6667, 0.2471], ["H", 0.8333, 0.0, 0.2471], ["H", 0.6667, 0.1667, 0.2471], ["H", 0.8333, 0.5, 0.2471], ["H", 0.0, 0.8333, 0.2471], ["H", 0.0, 0.3333, 0.2471], ["O", 0.6948, 0.9049, 0.6625], ["Nb", 0.0583, 0.517, 0.8087], ["Nb", 0.0065, 0.9387, 0.8888], ["O", 0.6777, 0.3656, 0.967], ["Si", 0.3194, 0.8457, 0.793], ["O", 0.6795, 0.8604, 0.6096], ["O", 0.0516, 0.4673, 0.6685], ["O", 0.7147, 0.5018, 0.7691], ["O", 0.0927, 0.3746, 0.8182], ["O", 0.1978, 0.525, 0.9165], ["O", 0.3046, 0.897, 0.8242], ["O", 0.1464, 0.8909, 0.8714], ["O", 0.3474, 0.0166, 0.6642], ["O", 0.4906, 0.9229, 0.7851], ["O", 0.0896, 0.1152, 0.8079], ["Nb", 0.1609, 0.168, 0.9406], ["O", 0.2402, 0.8844, 0.7684], ["Nb", 0.4887, 0.1451, 0.6384], ["O", 0.3324, 0.6473, 0.966], ["O", 0.3765, 0.7839, 0.6685], ["O", 0.8193, 0.1595, 0.6088], ["Nb", 0.8414, 0.5585, 0.8708], ["O", 0.0186, 0.9349, 0.7553], ["Nb", 0.8727, 0.3393, 0.6724], ["O", 0.9819, 0.6667, 0.8], ["O", 0.6544, 0.3473, 0.6094], ["O", 0.6826, 0.8251, 0.9663], ["O", 0.979, 0.5216, 0.8472], ["O", 0.9624, 0.56, 0.9005], ["Nb", 0.21, 0.2737, 0.8361], ["O", 0.4827, 0.0027, 0.9648], ["O", 0.5191, 0.652, 0.919], ["O", 0.9726, 0.007, 0.6124], ["O", 0.2225, 0.7518, 0.716], ["O", 0.8339, 0.0738, 0.7709], ["O", 0.9428, 0.2995, 0.8889], ["Nb", 0.103, 0.4767, 0.8817], ["O", 0.9049, 0.1783, 0.6609], ["O", 0.24, 0.6665, 0.7967], ["O", 0.2528, 0.6792, 0.8649], ["O", 0.3155, 0.1508, 0.9659], ["Nb", 0.7983, 0.6319, 0.7992], ["Nb", 0.4808, 0.2179, 0.88], ["O", 0.3394, 0.648, 0.6086], ["Nb", 0.3476, 0.5221, 0.9382], ["O", 0.7645, 0.3052, 0.9228], ["Nb", 0.836, 0.1678, 0.9218], ["Nb", 0.526, 0.7187, 0.6726], ["O", 0.3298, 0.8764, 0.9089], ["O", 0.0215, 0.0664, 0.8641], ["O", 0.2096, 0.4005, 0.8659], ["O", 0.4859, 0.5024, 0.6094], ["O", 0.0054, 0.1333, 0.9177], ["O", 0.6695, 0.2372, 0.7573], ["Nb", 0.3361, 0.9832, 0.9387], ["Nb", 0.1134, 0.8213, 0.7358], ["O", 0.8068, 0.4763, 0.6588], ["Nb", 0.9466, 0.9945, 0.7833], ["O", 0.8603, 0.6648, 0.6118], ["Nb", 0.6725, 0.1011, 0.7819], ["Nb", 0.2357, 0.8257, 0.6781], ["O", 0.6536, 0.6373, 0.6589], ["Nb", 0.8254, 0.0249, 0.6347], ["O", 0.5001, 0.0183, 0.6099], ["O", 0.3576, 0.3782, 0.8159], ["O", 0.8747, 0.7455, 0.8711], ["O", 0.5036, 0.5214, 0.9656], ["O", 0.3687, 0.5338, 0.6557], ["O", 0.9556, 0.4285, 0.774], ["O", 0.0211, 0.0325, 0.9676], ["O", 0.5322, 0.7032, 0.7081], ["O", 0.1516, 0.8206, 0.6081], ["Nb", 0.8221, 0.4782, 0.9398], ["O", 0.1977, 0.3635, 0.6105], ["O", 0.6882, 0.0154, 0.9096], ["O", 0.6585, 0.1878, 0.6558], ["O", 0.0641, 0.7223, 0.6559], ["O", 0.7311, 0.5621, 0.9174], ["O", 0.1384, 0.9219, 0.7037], ["O", 0.3267, 0.2186, 0.8624], ["O", 0.1632, 0.0107, 0.9194], ["Si", 0.0192, 0.6798, 0.6236], ["O", 0.8405, 0.8547, 0.916], ["O", 0.6606, 0.3837, 0.8749], ["O", 0.8355, 0.1645, 0.9635], ["O", 0.9786, 0.5084, 0.965], ["O", 0.4508, 0.1686, 0.9173], ["O", 0.5048, 0.3273, 0.6552], ["O", 0.0083, 0.5324, 0.6103], ["O", 0.7179, 0.1842, 0.8141], ["O", 0.1873, 0.8504, 0.9648], ["O", 0.8407, 0.3609, 0.7124], ["Nb", 0.7011, 0.7107, 0.9372], ["O", 0.7373, 0.5429, 0.8324], ["O", 0.4837, 0.0577, 0.8662], ["Si", 0.34, 0.5078, 0.6232], ["Nb", 0.8288, 0.4335, 0.7475], ["O", 0.3538, 0.1654, 0.6102], ["O", 0.8222, 0.6615, 0.9655], ["O", 0.3092, 0.3408, 0.9223], ["Nb", 0.6596, 0.489, 0.6412], ["Nb", 0.3015, 0.8693, 0.8643], ["O", 0.1867, 0.339, 0.9665], ["O", 0.9423, 0.6378, 0.7367], ["O", 0.8079, 0.8181, 0.7999]]}, "structure_after_r2scan": {"lattice_angstrom": [[9.228, 5.328, 0.0], [-9.228, 5.328, 0.0], [0.0, 0.0, 47.632]], "sites_fractional": [["Si", 0.002, 0.5029, 0.5754], ["Si", 0.1676, 0.8343, 0.5738], ["Si", 0.9959, 0.0013, 0.577], ["Si", 0.1705, 0.3359, 0.576], ["Si", 0.3351, 0.6657, 0.5745], ["Si", 0.3355, 0.1657, 0.5765], ["Si", 0.4988, 0.4987, 0.574], ["Si", 0.6676, 0.8376, 0.5756], ["Si", 0.4987, 0.0011, 0.5754], ["Si", 0.6645, 0.3348, 0.5748], ["Si", 0.8376, 0.6672, 0.5758], ["Si", 0.8298, 0.1655, 0.5746], ["C", 0.1687, 0.6671, 0.5616], ["C", 0.3328, 0.9999, 0.5618], ["C", 0.1663, 0.1662, 0.5641], ["C", 0.3341, 0.4998, 0.5608], ["C", 0.5, 0.8345, 0.5624], ["C", 0.4986, 0.3334, 0.5616], ["C", 0.6692, 0.6679, 0.5638], ["C", 0.8334, 0.0014, 0.5614], ["C", 0.6654, 0.1684, 0.562], ["C", 0.8342, 0.5005, 0.5622], ["C", 0.9993, 0.8359, 0.5627], ["C", 0.001, 0.3344, 0.5637], ["Si", 0.1673, 0.6666, 0.5223], ["Si", 0.3332, 1.0, 0.5225], ["Si", 0.1665, 0.1663, 0.5234], ["Si", 0.3332, 0.4995, 0.522], ["Si", 0.4999, 0.8338, 0.5227], ["Si", 0.4992, 0.3329, 0.5224], ["Si", 0.6677, 0.667, 0.523], ["Si", 0.8335, 0.0001, 0.5224], ["Si", 0.6661, 0.1668, 0.5225], ["Si", 0.8334, 0.5, 0.5225], ["Si", 0.9993, 0.8341, 0.5227], ["Si", 0.0004, 0.3336, 0.523], ["C", 0.1667, 0.5, 0.5094], ["C", 0.3333, 0.8333, 0.5094], ["C", 0.1667, 1.0, 0.5094], ["C", 0.3333, 0.3333, 0.5094], ["C", 0.5, 0.6667, 0.5094], ["C", 0.5, 0.1667, 0.5094], ["C", 0.6667, 0.5, 0.5094], ["C", 0.8333, 0.8333, 0.5094], ["C", 0.6667, 1.0, 0.5094], ["C", 0.8333, 0.3333, 0.5094], ["C", 0.0, 0.6667, 0.5094], ["C", 0.0, 0.1667, 0.5094], ["Si", 0.1667, 0.5, 0.4696], ["Si", 0.3333, 0.8333, 0.4696], ["Si", 0.1667, 1.0, 0.4696], ["Si", 0.3333, 0.3333, 0.4696], ["Si", 0.5, 0.6667, 0.4696], ["Si", 0.5, 0.1667, 0.4696], ["Si", 0.6667, 0.5, 0.4696], ["Si", 0.8333, 0.8333, 0.4696], ["Si", 0.6667, 1.0, 0.4696], ["Si", 0.8333, 0.3333, 0.4696], ["Si", 0.0, 0.6667, 0.4696], ["Si", 0.0, 0.1667, 0.4696], ["C", 0.1667, 0.6667, 0.4564], ["C", 0.3333, 0.0, 0.4564], ["C", 0.1667, 0.1667, 0.4564], ["C", 0.3333, 0.5, 0.4564], ["C", 0.5, 0.8333, 0.4564], ["C", 0.5, 0.3333, 0.4564], ["C", 0.6667, 0.6667, 0.4564], ["C", 0.8333, 0.0, 0.4564], ["C", 0.6667, 0.1667, 0.4564], ["C", 0.8333, 0.5, 0.4564], ["C", 0.0, 0.8333, 0.4564], ["C", 0.0, 0.3333, 0.4564], ["Si", 0.1667, 0.6667, 0.4167], ["Si", 0.3333, 0.0, 0.4167], ["Si", 0.1667, 0.1667, 0.4167], ["Si", 0.3333, 0.5, 0.4167], ["Si", 0.5, 0.8333, 0.4167], ["Si", 0.5, 0.3333, 0.4167], ["Si", 0.6667, 0.6667, 0.4167], ["Si", 0.8333, 0.0, 0.4167], ["Si", 0.6667, 0.1667, 0.4167], ["Si", 0.8333, 0.5, 0.4167], ["Si", 0.0, 0.8333, 0.4167], ["Si", 0.0, 0.3333, 0.4167], ["C", 1.0, 0.5, 0.4037], ["C", 0.1667, 0.8333, 0.4037], ["C", 0.0, 0.0, 0.4037], ["C", 0.1667, 0.3333, 0.4037], ["C", 0.3333, 0.6667, 0.4037], ["C", 0.3333, 0.1667, 0.4037], ["C", 0.5, 0.5, 0.4037], ["C", 0.6667, 0.8333, 0.4037], ["C", 0.5, 1.0, 0.4037], ["C", 0.6667, 0.3333, 0.4037], ["C", 0.8333, 0.6667, 0.4037], ["C", 0.8333, 0.1667, 0.4037], ["Si", 1.0, 0.5, 0.3639], ["Si", 0.1667, 0.8333, 0.3639], ["Si", 0.0, 0.0, 0.3639], ["Si", 0.1667, 0.3333, 0.3639], ["Si", 0.3333, 0.6667, 0.3639], ["Si", 0.3333, 0.1667, 0.3639], ["Si", 0.5, 0.5, 0.3639], ["Si", 0.6667, 0.8333, 0.3639], ["Si", 0.5, 1.0, 0.3639], ["Si", 0.6667, 0.3333, 0.3639], ["Si", 0.8333, 0.6667, 0.3639], ["Si", 0.8333, 0.1667, 0.3639], ["C", 0.1667, 0.6667, 0.3506], ["C", 0.3333, 0.0, 0.3506], ["C", 0.1667, 0.1667, 0.3506], ["C", 0.3333, 0.5, 0.3506], ["C", 0.5, 0.8333, 0.3506], ["C", 0.5, 0.3333, 0.3506], ["C", 0.6667, 0.6667, 0.3506], ["C", 0.8333, 0.0, 0.3506], ["C", 0.6667, 0.1667, 0.3506], ["C", 0.8333, 0.5, 0.3506], ["C", 0.0, 0.8333, 0.3506], ["C", 0.0, 0.3333, 0.3506], ["H", 0.1667, 0.6667, 0.3282], ["H", 0.3333, 0.0, 0.3282], ["H", 0.1667, 0.1667, 0.3282], ["H", 0.3333, 0.5, 0.3282], ["H", 0.5, 0.8333, 0.3282], ["H", 0.5, 0.3333, 0.3282], ["H", 0.6667, 0.6667, 0.3282], ["H", 0.8333, 0.0, 0.3282], ["H", 0.6667, 0.1667, 0.3282], ["H", 0.8333, 0.5, 0.3282], ["H", 0.0, 0.8333, 0.3282], ["H", 0.0, 0.3333, 0.3282], ["Si", 0.9962, 0.4998, 0.9992], ["Si", 0.1674, 0.8328, 0.9996], ["Si", 0.0014, 0.002, 0.0012], ["Si", 0.1685, 0.3322, 0.001], ["Si", 0.3316, 0.6615, 0.9998], ["Si", 0.33, 0.1616, 0.0004], ["Si", 0.5001, 0.5007, 0.0002], ["Si", 0.6688, 0.8309, 0.0002], ["Si", 0.498, 0.9986, 0.9998], ["Si", 0.6655, 0.3345, 0.0012], ["Si", 0.8311, 0.6649, 0.0004], ["Si", 0.8326, 0.1639, 0.9983], ["C", 0.1655, 0.6648, 0.0122], ["C", 0.3329, 0.998, 0.0137], ["C", 0.1676, 0.1667, 0.0143], ["C", 0.3335, 0.4985, 0.0139], ["C", 0.4999, 0.8317, 0.0119], ["C", 0.4969, 0.3313, 0.0127], ["C", 0.6663, 0.665, 0.0139], ["C", 0.8327, 0.9995, 0.0131], ["C", 0.6664, 0.1656, 0.0121], ["C", 0.8328, 0.5001, 0.0139], ["C", 0.9998, 0.8323, 0.0125], ["C", 0.9992, 0.3328, 0.0117], ["Si", 0.1662, 0.6661, 0.0524], ["Si", 0.3332, 0.9996, 0.053], ["Si", 0.1672, 0.1669, 0.0533], ["Si", 0.3335, 0.4997, 0.0531], ["Si", 0.4999, 0.8329, 0.0524], ["Si", 0.4989, 0.3329, 0.0527], ["Si", 0.6665, 0.6662, 0.0531], ["Si", 0.833, 0.0, 0.0527], ["Si", 0.6667, 0.1662, 0.0524], ["Si", 0.8335, 0.5002, 0.0531], ["Si", 1.0, 0.8329, 0.0526], ["Si", 0.9996, 0.3332, 0.0522], ["C", 0.1667, 0.5, 0.066], ["C", 0.3333, 0.8333, 0.066], ["C", 0.1667, 1.0, 0.066], ["C", 0.3333, 0.3333, 0.066], ["C", 0.5, 0.6667, 0.066], ["C", 0.5, 0.1667, 0.066], ["C", 0.6667, 0.5, 0.066], ["C", 0.8333, 0.8333, 0.066], ["C", 0.6667, 1.0, 0.066], ["C", 0.8333, 0.3333, 0.066], ["C", 0.0, 0.6667, 0.066], ["C", 0.0, 0.1667, 0.066], ["Si", 0.1667, 0.5, 0.1057], ["Si", 0.3333, 0.8333, 0.1057], ["Si", 0.1667, 1.0, 0.1057], ["Si", 0.3333, 0.3333, 0.1057], ["Si", 0.5, 0.6667, 0.1057], ["Si", 0.5, 0.1667, 0.1057], ["Si", 0.6667, 0.5, 0.1057], ["Si", 0.8333, 0.8333, 0.1057], ["Si", 0.6667, 1.0, 0.1057], ["Si", 0.8333, 0.3333, 0.1057], ["Si", 0.0, 0.6667, 0.1057], ["Si", 0.0, 0.1667, 0.1057], ["C", 0.1667, 0.6667, 0.119], ["C", 0.3333, 0.0, 0.119], ["C", 0.1667, 0.1667, 0.119], ["C", 0.3333, 0.5, 0.119], ["C", 0.5, 0.8333, 0.119], ["C", 0.5, 0.3333, 0.119], ["C", 0.6667, 0.6667, 0.119], ["C", 0.8333, 0.0, 0.119], ["C", 0.6667, 0.1667, 0.119], ["C", 0.8333, 0.5, 0.119], ["C", 0.0, 0.8333, 0.119], ["C", 0.0, 0.3333, 0.119], ["Si", 0.1667, 0.6667, 0.1586], ["Si", 0.3333, 0.0, 0.1586], ["Si", 0.1667, 0.1667, 0.1586], ["Si", 0.3333, 0.5, 0.1586], ["Si", 0.5, 0.8333, 0.1586], ["Si", 0.5, 0.3333, 0.1586], ["Si", 0.6667, 0.6667, 0.1586], ["Si", 0.8333, 0.0, 0.1586], ["Si", 0.6667, 0.1667, 0.1586], ["Si", 0.8333, 0.5, 0.1586], ["Si", 0.0, 0.8333, 0.1586], ["Si", 0.0, 0.3333, 0.1586], ["C", 1.0, 0.5, 0.1717], ["C", 0.1667, 0.8333, 0.1717], ["C", 0.0, 0.0, 0.1717], ["C", 0.1667, 0.3333, 0.1717], ["C", 0.3333, 0.6667, 0.1717], ["C", 0.3333, 0.1667, 0.1717], ["C", 0.5, 0.5, 0.1717], ["C", 0.6667, 0.8333, 0.1717], ["C", 0.5, 1.0, 0.1717], ["C", 0.6667, 0.3333, 0.1717], ["C", 0.8333, 0.6667, 0.1717], ["C", 0.8333, 0.1667, 0.1717], ["Si", 1.0, 0.5, 0.2114], ["Si", 0.1667, 0.8333, 0.2114], ["Si", 0.0, 0.0, 0.2114], ["Si", 0.1667, 0.3333, 0.2114], ["Si", 0.3333, 0.6667, 0.2114], ["Si", 0.3333, 0.1667, 0.2114], ["Si", 0.5, 0.5, 0.2114], ["Si", 0.6667, 0.8333, 0.2114], ["Si", 0.5, 1.0, 0.2114], ["Si", 0.6667, 0.3333, 0.2114], ["Si", 0.8333, 0.6667, 0.2114], ["Si", 0.8333, 0.1667, 0.2114], ["C", 0.1667, 0.6667, 0.2247], ["C", 0.3333, 0.0, 0.2247], ["C", 0.1667, 0.1667, 0.2247], ["C", 0.3333, 0.5, 0.2247], ["C", 0.5, 0.8333, 0.2247], ["C", 0.5, 0.3333, 0.2247], ["C", 0.6667, 0.6667, 0.2247], ["C", 0.8333, 0.0, 0.2247], ["C", 0.6667, 0.1667, 0.2247], ["C", 0.8333, 0.5, 0.2247], ["C", 0.0, 0.8333, 0.2247], ["C", 0.0, 0.3333, 0.2247], ["H", 0.1667, 0.6667, 0.2471], ["H", 0.3333, 0.0, 0.2471], ["H", 0.1667, 0.1667, 0.2471], ["H", 0.3333, 0.5, 0.2471], ["H", 0.5, 0.8333, 0.2471], ["H", 0.5, 0.3333, 0.2471], ["H", 0.6667, 0.6667, 0.2471], ["H", 0.8333, 0.0, 0.2471], ["H", 0.6667, 0.1667, 0.2471], ["H", 0.8333, 0.5, 0.2471], ["H", 0.0, 0.8333, 0.2471], ["H", 0.0, 0.3333, 0.2471], ["O", 0.7007, 0.8973, 0.6628], ["Nb", 0.0586, 0.4783, 0.8073], ["Nb", 0.0021, 0.909, 0.8889], ["O", 0.6705, 0.3532, 0.9672], ["Si", 0.3281, 0.8073, 0.795], ["O", 0.6768, 0.8551, 0.6095], ["O", 0.0504, 0.4578, 0.669], ["O", 0.7088, 0.4624, 0.767], ["O", 0.0859, 0.3322, 0.8175], ["O", 0.1846, 0.4961, 0.9174], ["O", 0.313, 0.8628, 0.8258], ["O", 0.1409, 0.8583, 0.8714], ["O", 0.3382, 0.0002, 0.6631], ["O", 0.4994, 0.8821, 0.7873], ["O", 0.104, 0.082, 0.8094], ["Nb", 0.1579, 0.156, 0.9404], ["O", 0.2515, 0.8454, 0.7698], ["Nb", 0.4811, 0.133, 0.6379], ["O", 0.3277, 0.6378, 0.9657], ["O", 0.3827, 0.7784, 0.6684], ["O", 0.8184, 0.1533, 0.6088], ["Nb", 0.8451, 0.5339, 0.8682], ["O", 0.0263, 0.8985, 0.7572], ["Nb", 0.8713, 0.327, 0.671], ["O", 0.9803, 0.6245, 0.7982], ["O", 0.6533, 0.3426, 0.6089], ["O", 0.6814, 0.8189, 0.966], ["O", 0.9833, 0.4917, 0.846], ["O", 0.955, 0.5402, 0.8996], ["Nb", 0.2114, 0.2466, 0.8365], ["O", 0.4823, 0.9956, 0.965], ["O", 0.5122, 0.6405, 0.9192], ["O", 0.9727, 0.0006, 0.6118], ["O", 0.2226, 0.7149, 0.7151], ["O", 0.8411, 0.036, 0.7725], ["O", 0.927, 0.2767, 0.8881], ["Nb", 0.0947, 0.4479, 0.8822], ["O", 0.9035, 0.1698, 0.6602], ["O", 0.245, 0.6278, 0.7981], ["O", 0.2516, 0.6558, 0.8681], ["O", 0.313, 0.1404, 0.9657], ["Nb", 0.7985, 0.5953, 0.7968], ["Nb", 0.4834, 0.2003, 0.8806], ["O", 0.34, 0.6443, 0.6086], ["Nb", 0.3432, 0.509, 0.9389], ["O", 0.7568, 0.2891, 0.9228], ["Nb", 0.827, 0.1504, 0.9227], ["Nb", 0.5314, 0.7104, 0.6721], ["O", 0.3294, 0.8639, 0.9103], ["O", 0.0164, 0.0374, 0.8647], ["O", 0.1992, 0.3722, 0.8658], ["O", 0.4856, 0.498, 0.6091], ["O", 0.0034, 0.1302, 0.9187], ["O", 0.6789, 0.1972, 0.7585], ["Nb", 0.3334, 0.972, 0.9399], ["Nb", 0.1251, 0.7834, 0.7372], ["O", 0.8071, 0.4651, 0.658], ["Nb", 0.9583, 0.9614, 0.7849], ["O", 0.8601, 0.6603, 0.6117], ["Nb", 0.6798, 0.0621, 0.7833], ["Nb", 0.2357, 0.8102, 0.678], ["O", 0.6552, 0.6278, 0.658], ["Nb", 0.8242, 0.0146, 0.6336], ["O", 0.4959, 0.0104, 0.6095], ["O", 0.3584, 0.3588, 0.8169], ["O", 0.8681, 0.7163, 0.8696], ["O", 0.5031, 0.5156, 0.9656], ["O", 0.3696, 0.5276, 0.6554], ["O", 0.9622, 0.3927, 0.7724], ["O", 0.0188, 0.0234, 0.9674], ["O", 0.5361, 0.6891, 0.7074], ["O", 0.1495, 0.8164, 0.608], ["Nb", 0.8125, 0.462, 0.9401], ["O", 0.1973, 0.3602, 0.6103], ["O", 0.6817, 0.9933, 0.9113], ["O", 0.6522, 0.1772, 0.6548], ["O", 0.0648, 0.7119, 0.6556], ["O", 0.7154, 0.5423, 0.9197], ["O", 0.152, 0.898, 0.7066], ["O", 0.3254, 0.1935, 0.863], ["O", 0.1588, 0.9964, 0.9189], ["Si", 0.0181, 0.6744, 0.6231], ["O", 0.8373, 0.8354, 0.915], ["O", 0.6625, 0.3695, 0.8754], ["O", 0.8311, 0.156, 0.964], ["O", 0.9734, 0.5016, 0.9648], ["O", 0.449, 0.1554, 0.9178], ["O", 0.5023, 0.3177, 0.6553], ["O", 0.0083, 0.5281, 0.6099], ["O", 0.7258, 0.1502, 0.815], ["O", 0.1825, 0.8412, 0.9651], ["O", 0.8313, 0.3334, 0.7114], ["Nb", 0.6938, 0.6978, 0.9378], ["O", 0.7373, 0.5034, 0.8295], ["O", 0.4837, 0.0393, 0.8674], ["Si", 0.3402, 0.5035, 0.6228], ["Nb", 0.8272, 0.397, 0.7471], ["O", 0.3523, 0.1607, 0.6101], ["O", 0.8189, 0.655, 0.9657], ["O", 0.3109, 0.3284, 0.923], ["Nb", 0.6574, 0.4763, 0.6407], ["Nb", 0.3022, 0.8445, 0.8663], ["O", 0.1862, 0.3302, 0.9664], ["O", 0.9494, 0.6038, 0.7384], ["O", 0.8188, 0.7847, 0.8011]]}, "definitions": "The barrier for holes is the channel's valence edge less the insulator's, and that for electrons is the insulator's conduction edge less the channel's. By our own rule, the glass's valence edge passes over one filled level for every 20 anions, which in oxides usually puts it 0.2 to 0.7 eV under the highest, and with nitrogen can put it further. Its conduction edge passes over up to as many empty levels that are spread over fewer than ten atoms.", "run_times": ["r²SCAN and HSE06 on the channel's crystal (8 atoms): 8 s on 16 vCPUs (Intel Xeon).", "melt, quench and vibrations of the glass with PET-MAD, 6 runs (100 atoms): 766 to 1,734 s each on 4 vCPUs (AMD EPYC, Intel Xeon).", "r²SCAN relaxation of the glass in the DFT code, 6 runs (100 atoms): 225 to 1,044 s each on 16 vCPUs (AMD EPYC, Intel Xeon).", "levels of the glass in the DFT code, once with HSE06 and twice with dielectric-dependent PBE0, 6 runs (100 atoms): 267 to 774 s each on 16 vCPUs (AMD EPYC, Intel Xeon).", "melt and quench of the insulator on the channel with PET-MAD, 10 runs (273 atoms): 707 to 6,303 s each on 16 vCPUs (AMD EPYC, Intel Xeon).", "r²SCAN relaxation of the stack in the DFT code, 10 runs (369 atoms): 244 to 943 s each on 16 vCPUs (AMD EPYC, Intel Xeon)."]}